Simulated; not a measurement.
{"reaction": "[TiBr4]2 → 2 TiBr4", "what": "Splitting the dimer of titanium tetrabromide, in the gas", "about": "Each species is calculated as one uncharged molecule in vacuum, in its lowest form found, whatever its form in a real solid, liquid or vapour. Molecules are chosen to fill series, and some have never been made.", "series": ["Splitting the dimer of MBr4, in the gas", "Splitting the dimer of TiZ4, in the gas"], "method": {"program": "The DFT code, in Gaussian basis sets, with all electrons and scalar relativity (X2C).", "structures": "Shapes, conformers and spins were searched with the learned potential OrbMol-v2. The lowest few of each spin were then relaxed in PBE0-D3(BJ), which also gave the harmonic vibrations. That used x2c-TZVPPall on C and H, and the energies' basis on other atoms.", "energies": "Single points on those structures, each with a search for lower electronic states, in x2c-TZVPPall (quadruple zeta from K on) with added diffuse functions, and with no counterpoise correction. Open shells are unrestricted, and so is a singlet where that lowers it. Each species has the spin that is lowest in ωB97M-V, which is the main method. ωB97M(2) is a double hybrid.", "CCSD(T)": "On restricted Hartree–Fock orbitals, in x2c-TZVPPall, plus MP2's change on going to x2c-QZVPPall with added diffuse functions. Hf to Hg instead have cc-pwCVTZ-PP and cc-pwCVQZ-PP, with core potentials. The valence is correlated, with any shells just under it, and the rest is frozen. It isn't extrapolated to a complete basis.", "thermal_terms": "An ideal gas at 1 bar, of rigid rotors with PBE0-D3(BJ)'s unscaled harmonic vibrations. The entropy of modes under about 100 cm⁻¹ is damped by Grimme's formula. Only one conformer counts, so entropies and free energies of floppy molecules are rough. All the methods share these terms, and the spin–orbit shift.", "charges_and_bond_orders": "Intrinsic charges and spin populations come from the DFT code's own form of intrinsic atomic orbitals, and bond orders are Wiberg–Mayer indices in similar orbitals.", "spin_orbit_coupling": "Only degenerate radicals' first-order lowering is counted, from their PBE0 orbitals, or for a free atom from the DFT code's built-in PBE atom."}, "check_against_measurements": "This reaction counts as unchecked, as the check had too few cases like it. On 20 measured enthalpies of splitting dimers (halides of Li, Na, K, Al, Ga, In, Sn and Fe, and Al2Me6), ωB97M-V is off by a mean of 5 kJ/mol (3.1%), and passes the marks that were set beforehand.", "check_of_the_search": "Of 139 random reactions that were searched again, with 2.5 times the effort and other random starts, 0 of 263 species and 2 of 32 saddles came out over 4 kJ/mol lower. The largest fall in a barrier was 41 kJ/mol (13%). The reaction enthalpies moved by a mean of 0.1 kJ/mol (0.04%). That leaves out 1 whose repeat hadn't ended.", "products_less_reactants": {"enthalpy_at_298_K_kJ_per_mol": {"ωB97M-V": 12.9, "PBE0-D3(BJ)": 17.0, "r²SCAN-D4": 8.8, "ωB97M(2)": 13.1, "CCSD(T)": 15.9}, "agreement": "The 5 values agree on its sign. They span 8 kJ/mol, or 63% of ωB97M-V's.", "its_parts_kJ_per_mol": {"ωB97M-V electronic energy": 17.9, "spin–orbit shift": 0.0, "PBE0-D3(BJ) zero-point energy": -0.7, "heating to 298 K": -4.2}, "PBE0-D3(BJ)_entropy_at_298_K_J_per_mol_K": 154, "ωB97M-V_Gibbs_energy_at_1_bar_kJ_per_mol": {"298 K": -33, "500 K": -70, "700 K": -107}, "D3(BJ)_dispersion's_part_of_PBE0's_value_kJ_per_mol": 24.0}, "ceilings_on_the_rate": {"method": "A rough ceiling, as no path was searched: the equilibrium constant, times the rate at which the two products would rejoin if every collision of hard spheres 5 Å across did so, and at most kT/h. A barrier to rejoining, a change of spin or the need to line up makes the real rate lower, perhaps by powers of ten. It's the forward rate alone, in the high-pressure limit, so a small molecule at a reactor's pressure can be far slower, and a surface far faster. The rates aren't checked against measurements, and an error of 10 kJ/mol changes one 8-fold at 300 °C. The methods share their entropies, whose error can be tenfold too, and isn't in the spread.", "200 °C": "In every method it's at the cap that kT/h sets, 10^13.0 per s, so the energies don't limit it.", "300 °C": "In every method it's at the cap that kT/h sets, 10^13.1 per s, so the energies don't limit it.", "400 °C": "In every method it's at the cap that kT/h sets, 10^13.1 per s, so the energies don't limit it."}, "species": [{"species": "[TiBr4]2", "name": "titanium tetrabromide dimer", "formula": "Br8Ti2", "spin": "singlet", "starts_relaxed": {"by the learned potential": 56, "by DFT, until clearly higher": 6}, "in_PBE0-D3(BJ)": {"bonds_to_the_centre": [{"ligand": "Br", "count": 8, "distances_Å": {"Ti–Br": 2.31}, "bond_order": 1.12, "relaxed_force_constant_N_per_m": 223, "ligand's_intrinsic_charge_e": -0.26}], "angles_degrees": {"Br–Ti–Br": [109, 110]}, "distance_between_the_centres_Å": 5.033, "bond_order_between_the_centres": 0.0, "centre's_charge_e": {"intrinsic": 1.04, "Bader": 1.91}, "dipole_moment_D": 0.0, "highest_filled_level_eV": -8.63, "orbital_gap_eV": 4.98, "zero_point_energy_kJ_per_mol": 22.8, "entropy_at_298_K_J_per_mol_K": 620, "strongest_harmonic_infrared_bands_[cm⁻¹,km/mol]": [[401, 512]], "atoms_Å": "Ti 0.000 0.000 0.000; Br 1.460 -1.777 0.218; Br -0.085 1.182 1.984; Br 0.730 1.385 -1.699; Br -2.104 -0.802 -0.518; Ti 0.193 -2.584 -4.315; Br -1.267 -0.807 -4.533; Br 0.278 -3.768 -6.298; Br -0.537 -3.968 -2.616; Br 2.298 -1.785 -3.797"}}, {"species": "TiBr4", "name": "titanium tetrabromide", "formula": "Br4Ti", "spin": "singlet", "starts_relaxed": {"by the learned potential": 16, "by DFT, until clearly higher": 3}, "in_PBE0-D3(BJ)": {"bonds_to_the_centre": [{"ligand": "Br", "count": 4, "distances_Å": {"Ti–Br": 2.311}, "bond_order": 1.12, "relaxed_force_constant_N_per_m": 223, "ligand's_intrinsic_charge_e": -0.26}], "angles_degrees": {"Br–Ti–Br": [109, 110]}, "centre's_charge_e": {"intrinsic": 1.04, "Bader": 1.91}, "dipole_moment_D": 0.0, "highest_filled_level_eV": -8.73, "orbital_gap_eV": 5.1, "zero_point_energy_kJ_per_mol": 11.0, "entropy_at_298_K_J_per_mol_K": 387, "strongest_harmonic_infrared_bands_[cm⁻¹,km/mol]": [[399, 279]], "atoms_Å": "Ti 0.000 0.000 0.000; Br 1.681 -1.258 -0.967; Br 0.692 2.196 0.197; Br -0.484 -0.845 2.096; Br -1.889 -0.092 -1.327"}}], "notes_on_the_results": {"remarks": ["The lowest dimer found is a loose pair, with no bonded bridge."]}, "run_times": ["search over shapes, conformers and spins, with the learned potential OrbMol-v2, 2 runs (5 to 10 atoms): 12 to 129 s each on 4 vCPUs (AMD EPYC).", "PBE0-D3(BJ) relaxations and vibrations, in the DFT code (10 atoms): 1,845 s on 16 vCPUs (AMD EPYC).", "single points in four functionals, with PBE0's charges and bond orders, in the DFT code (10 atoms): 309 s on 16 vCPUs (AMD EPYC).", "PBE0-D3(BJ) relaxations and vibrations, in the DFT code (5 atoms): 389 s on 4 vCPUs (AMD EPYC).", "single points in four functionals, with PBE0's charges and bond orders, in the DFT code (5 atoms): 83 s on 4 vCPUs (AMD EPYC).", "CCSD(T) in a triple-zeta basis, and MP2 in a quadruple-zeta one, in the DFT code (10 atoms): 40 s on one H200.", "CCSD(T) in a triple-zeta basis, and MP2 in a quadruple-zeta one, in the DFT code (5 atoms): 56 s on 16 vCPUs (AMD EPYC)."]}